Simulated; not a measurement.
{"formula": "CHKN2", "space_group": "P2_12_12_1", "property": "electronic permittivity and Born charges", "method": {"name": "HSE06 perturbation theory, with the ions held, on the structure from r²SCAN+rVV10", "program": "dft", "known_error": "In our tests of HSE06 on 19 crystals without moments, the electronic permittivity was typically 2% from the measured one, and at worst 35% too low, but no tested crystal was molecular or hydrogen-bonded."}, "notes": ["The indices and the reflectance, at normal incidence, hold well below the gap and above the vibrations, and the polarisability is by Clausius and Mossotti's relation. A single permittivity is a mean over directions, and the single index and the reflectance follow from the mean electronic permittivity. The principal indices are listed lowest first, and the birefringence is their spread.", "Tensors have x along a and y in the plane of a and b, and a Born tensor is that of the atom at its site's listed position, with a row for each direction of the field. An element's sites are numbered in the structure's order.", "The structure's stability wasn't tested in HSE06.", "The remaining notes are on the crystal's structure and ground state.", "The gap in r²SCAN+rVV10 is typically 20 to 30% too narrow, by our tests."], "values": {"electronic_permittivity": 2.5, "refractive_index": 1.58, "principal_refractive_indices": [1.571, 1.575, 1.592], "birefringence": 0.021, "reflectance_below_the_gap": 0.05, "electronic_polarisability_Å3_per_formula_unit": 5.52, "electronic_permittivity_tensor": [[2.53, 0, 0], [0, 2.47, 0], [0, 0, 2.48]], "born_charges_e": [{"site": "K1", "mean": 1.21, "tensor": [[1.29, 0.15, 0.03], [0.15, 1.07, 0.02], [-0.03, 0.04, 1.27]]}, {"site": "K2", "mean": 1.21, "tensor": [[1.29, 0, -0.15], [0, 1.27, -0.01], [-0.15, 0.02, 1.07]]}, {"site": "C1", "mean": 1.1, "tensor": [[1.49, -1.54, 0.29], [-1.9, 1.78, -0.33], [0.25, -0.23, 0.04]]}, {"site": "C2", "mean": 1.11, "tensor": [[1.51, 0.08, 1.56], [0.03, 0, -0.01], [1.92, 0.07, 1.81]]}, {"site": "N1", "mean": -1.39, "tensor": [[-1.45, -0.09, -0.69], [-0.01, -0.81, 0.04], [-0.7, 0.03, -1.9]]}, {"site": "N2", "mean": -1.47, "tensor": [[-1.57, -0.84, -0.13], [-1.27, -1.98, -0.24], [-0.21, -0.13, -0.85]]}, {"site": "N3", "mean": -1.38, "tensor": [[-1.44, 0.67, -0.17], [0.7, -1.87, 0.08], [-0.09, 0.06, -0.83]]}, {"site": "N4", "mean": -1.48, "tensor": [[-1.59, -0.04, 0.83], [-0.1, -0.83, 0.02], [1.28, 0.07, -2.0]]}, {"site": "H1", "mean": 0.54, "tensor": [[0.24, 0.06, 0.04], [0.22, 1.0, 0.24], [0.06, 0.12, 0.38]]}, {"site": "H2", "mean": 0.55, "tensor": [[0.25, 0.06, -0.05], [0.08, 0.37, -0.13], [-0.22, -0.22, 1.02]]}]}, "structure": {"cell": {"a": 7.059, "b": 8.863, "c": 8.89}, "sites": [["K", "4a", 0.0087, 0.2463, 0.1452], ["K", "4a", 0.2384, 0.106, 0.5094], ["C", "4a", 0.0185, 0.2548, 0.8097], ["C", "4a", 0.2291, 0.4413, 0.4951], ["N", "4a", 0.114, 0.4335, 0.3972], ["N", "4a", 0.1152, 0.8499, 0.703], ["N", "4a", 0.1324, 0.1574, 0.8301], ["N", "4a", 0.1371, 0.5607, 0.0908], ["H", "4a", 0.0752, 0.9533, 0.7442], ["H", "4a", 0.1729, 0.5209, 0.1955]], "relaxed_in": "r²SCAN+rVV10", "starting_structure": "a measured one from the Crystallography Open Database"}, "ground_state": {"method": "r²SCAN+rVV10", "program": "dft", "energy_above_hull_meV_per_atom": 21, "magnetic_order": "none"}, "run_times": {"this_property": ["HSE06 single point (40 atoms, 4 k-points): 21 s on 16 vCPUs (Intel Xeon).", "HSE06 DFPT permittivity and Born charges with their ground state (40 atoms, 4 k-points, further k-points of its own for the field's response): 63 s on 16 vCPUs (Intel Xeon).", "Together these used 22 vCPU-minutes."]}}